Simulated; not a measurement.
{"formula": "Yb(BH4)2", "space_group": "P4_2/m", "property": "effective masses", "method": {"name": "r²SCAN without spin–orbit coupling or phonons, as the bare bands' conductivity masses, averaged over each edge's carriers at 300 K", "program": "The DFT code and BoltzTraP2 26.3.1"}, "notes": ["A carrier's mass is the harmonic mean over directions.", "The distance to the next band is the least at one k-point, among the states within 0.1 eV of the edge.", "A density-of-states mass gives the effective density of states at 300 K, and can lie under the conductivity mass where a band isn't parabolic.", "Spin–orbit coupling on its heavy atoms can change the masses markedly.", "Values are capped at 50 mₑ. A heavier mass is only rough, and the interpolation's noise can make it far too light.", "r²SCAN puts ytterbium's filled 4f states too high, so the holes here may be theirs where a real crystal's aren't.", "The remaining notes are on the crystal's structure and ground state.", "r²SCAN binds trivalent Yb too weakly, by about 0.6 eV for each Yb atom beyond its usual error, and divalent YbCl₂ by 0.4, in our tests against measurement.", "r²SCAN puts ytterbium's filled 4f states too high, so the real gap may be much wider than r²SCAN's.", "With spin–orbit coupling a gap in r²SCAN is usually too narrow, so it needn't be nearer the real one than the gap without."], "caution": "Some of these results are doubtful; see the notes after them.", "structure": {"cell": {"a": 6.632, "c": 4.323}, "sites": [["Yb", "2c", 0, 0.5, 0], ["B", "4j", 0.2769, 0.1855, 0], ["H", "4j", 0.0943, 0.1701, 0], ["H", "4j", 0.3354, 0.0115, 0], ["H", "8k", 0.2763, 0.6638, 0.2707]], "relaxed_in": "r²SCAN", "starting_structure": "a calculated one from the Open Quantum Materials Database"}, "values": {"electron_mass_mₑ": 0.67, "electron_masses_by_direction_mₑ": {"in the ab plane": 0.82, "along c": 0.49}, "electron_density_of_states_mass_mₑ": 0.71, "effective_density_of_conduction_states_at_300_K_per_cm3": 1.5e+19, "conduction_bottom_at": "Γ", "distance_to_the_next_conduction_band_eV": 0.19, "hole_mass_mₑ": 46, "hole_masses_by_direction_mₑ": {"in the ab plane": "over 50", "along c": 26}, "hole_density_of_states_mass_mₑ": 23, "effective_density_of_valence_states_at_300_K_per_cm3": 2.9e+21, "valence_top_at": "M", "distance_to_the_next_valence_band_eV": 0.0}, "ground_state": {"method": "r²SCAN", "program": "dft", "energy_above_hull_meV_per_atom": 14, "magnetic_order": "none"}, "notes_on_the_results": {"notes": ["Holes, whose edge lies at M: 75 mₑ in the ab plane and 25.5 along c, with a harmonic mean of 45.6. Their density-of-states mass, with all bands and valleys, is 23.5 mₑ. At the edge's own wavevector, the next band lies 0.07 eV lower. Among the states within 0.1 eV of the edge, that vertical distance falls to zero.", "The gap of these bands, 1.11 eV, is well under HSE06's, 3.36, so their edges may be other states than the real ones, or have other shapes.", "The remaining notes are on the crystal's structure and ground state.", "The crystal's relaxation began in space group P-4 with 22 atoms in the primitive cell, and ended within 0.03 Å of the higher symmetry of space group P4_2/m.", "The crystal lies 14 meV per atom above another structure of this formula, one built by analogy with a form of CaB₂H₈, in space group C2/c."], "on_the_method": {"known_error": "We have no test on bands as narrow as its holes', whose masses depend strongly on the functional, and whose real carriers often hop as small polarons."}}, "run_times": {"this_property": ["r²SCAN single point with band energies, 5 runs (22 atoms, 48 k-points): from 7 s (bands at 49 k-points) to 24 s (bands at 320 k-points) on 16 vCPUs (Intel Xeon), summing to 68 s.", "r²SCAN single point with band energies (22 atoms, 48 k-points, bands at 11 k-points): 16 s on 4 vCPUs (Intel Xeon).", "BoltzTraP2, band interpolation and Boltzmann transport (22 atoms, 16 bands, 546 irreducible k-points): 36 s on 4 vCPUs (AMD EPYC).", "Together these used 22 vCPU-minutes."]}}